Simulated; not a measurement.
{"formula": "Hf2Co2Ag", "space_group": "P4/mbm", "property": "magnetic ground state among collinear orders", "method": {"name": "r²SCAN", "program": "dft", "known_error": "On metals of V to Ni other than oxides and halides in our tests, it told rightly whether a magnet has a net moment or is an antiferromagnet in 82 of 96, made strong magnets' net moments 14% too large on average, and gave moments to 13 of 22 that have no magnetic order. Its competing phases and elements may have used any of our builds. Put on one zero, their energies agreed within 0.13 meV per atom in nine of ten, but about one magnetic run in fifty ended in another state."}, "notes": ["The moments are spins alone, and a site's is that within a sphere whose radius is about 0.4 of its atom's shortest bond.", "The values with spin–orbit coupling rest on a further run, with no atom moved and the spins started along c. All the others leave it out.", "r²SCAN puts the magnetic metals Cr, Fe and Co too low in energy beside many of their compounds, so one that has been made can seem unstable, most of all where that element is among its competing phases.", "Plain r²SCAN's moments in the antiferromagnetic metals that we tested were about right where the measured ones are large, but 1 to 2 μB too high where those are about 2 μB or less. Plain r²SCAN also gives moments, small or large, to many metals that have no magnetic order."], "caution": "Some of these results are doubtful; see the notes after them.", "values": {"magnetic_order": "antiferromagnetic", "kind_of_order_is_decided_in_this_method": true, "net_moment_μB_per_formula_unit": 0.0, "site_moments_μB": {"Co": [1.23, -1.23]}, "with_spin_orbit": {"sizes_of_spin_moments_μB": {"Co": 1.22}}, "without_it_on_the_same_k_points": {"sizes_of_spin_moments_μB": {"Co": 1.23}}, "list_of_orders": [{"order": "the ground state's order (spins opposed in none of the Co–Co pairs at 2.41 Å, none at 3.24 Å, all at 3.99 Å and none at 4.03 Å)", "energy_meV_per_magnetic_atom": -16.5}, {"order": "parallel spins", "energy_meV_per_magnetic_atom": 0}, {"order": "spins opposed in none of the Co–Co pairs at 2.41 Å, none at 3.24 Å, half at 3.99 Å and none at 4.03 Å", "energy_meV_per_magnetic_atom": 6.0}, {"order": "spins opposed in none of the Co–Co pairs at 2.41 Å, all at 3.24 Å, none at 3.99 Å and all at 4.03 Å", "energy_meV_per_magnetic_atom": 44}, {"order": "spins opposed in all of the Co–Co pairs at 2.41 Å, none at 3.24 Å, half at 3.99 Å and all at 4.03 Å (0.9 μB on Co)", "energy_meV_per_magnetic_atom": 96}]}, "structure": {"cell": {"a": 7.088, "c": 3.228}, "sites": [["Hf", "4g", 0.1733, 0.6733, 0], ["Co", "4h", 0.3797, 0.8797, 0.5], ["Ag", "2b", 0, 0, 0.5]], "relaxed_in": "r²SCAN", "starting_structure": "a calculated one from the Alexandria database"}, "ground_state": {"method": "r²SCAN", "program": "dft", "energy_above_hull_meV_per_atom": 159}, "notes_on_the_results": {"notes": ["By their coarse meshes of k-points, the list's energies can be several meV off.", "Spins are parallel out to 3.23 Å, and opposed in all of the Co–Co pairs at 3.99 Å and in none at 4.03 Å. The spins form (100) layers 1.8 Å apart, two up and two down.", "This is the lowest state found from 12 collinear starts. The list's distances and energies, per Co, are from rougher runs with fewer k-points, on the structure relaxed from parallel spins. With the two compared states relaxed and with the full k-points, this state lies 16.2 meV per Co below parallel spins. The list leaves out further states, from +45 up."]}}